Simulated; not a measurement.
{"step": "CH3CHNCH3* → CH3CNCH3* + H*", "face": "RuAl(100)", "about": "Part of a network of reactions for the thermal atomic layer deposition of RuAl on itself. The slab was cut from the crystal at rev-vdW-DF2's lattice (a = 2.993 Å), and is 8.8 Å thick, with its lowest 57% of atoms held and Al outermost. In rev-vdW-DF2 it had the lowest surface energy of 8 endings of 5 low-index faces that aren't polar, each in its smallest cell, at chemical potentials midway between those of the film's equilibria with its two neighbouring solids. In rev-vdW-DF2's tests of this slab with Cl, CO and an adatom, a finer k-mesh than the energies' moved an energy of adsorption by up to 0.02 eV (0.9%), a wider cell (where the site was the same) by 0.02 eV (0.9%), and more held layers by 0.02 eV (1.2%), where the percentages are of those energies' mean size.", "method": "Plane-wave PAW DFT in our DFT code. rev-vdW-DF2 made the structures and vibrations, from starts that learned potentials proposed, and r²SCAN+rVV10, optB88-vdW and RPBE are single points on those structures. optB88-vdW is close kin to rev-vdW-DF2, so their agreement shows little, and RPBE has no dispersion, so it binds large fragments too weakly. A star marks what is adsorbed. Each fragment is alone in its cell on a clean face, where a film that grows is crowded and rough. Energies are electronic, with no zero-point energy unless they say so. The slab is Al48Ru36, with its lowest 48 atoms held, in a cell of 1.07 nm² by 25 Å, with a dipole correction. Its k-mesh is 2×2 shifted for structures and 3×3 for energies, which are extrapolated from a Gaussian smearing of 0.2 eV. Each energy had a search for lower electronic states. rev-vdW-DF2's also tested for a magnet, and the other methods have spin only where it found one. Wavenumbers are with the slab held still, so by the reduced mass the stretch of a bond to one of its atoms is too low, by up to about half where that atom is much the lighter. Reactants and products are each at their lowest found, and apart, from runs that aren't among those timed here. Free molecules and solids were relaxed in rev-vdW-DF2 too, in cells and meshes of their own, and each method has one cutoff for them and the slab. Atoms count as bonded within 1.22 times the sum of their covalent radii plus 0.1 Å, and hollows of different stacking aren't told apart.", "search": "The learned potential PET-MAD began 18 scans and 40 guesses with the bonds half made, and refined the lowest, which it also tried at 24 other places. Another learned potential climbed from 32 copies of the lowest tops. DFT tried 1 of the lowest paths, and a lower one may exist. Moves between sites and conformers are taken to be faster than the step. One calculator jumped between all these structures, which is the likely cause of any warning on its trajectory's energy.", "known_errors": ["Against 15 barriers of small molecules on Ru, Rh, Ir and NiAl, derived from measurements (three are those of functionals that match molecular beams, one of them RPBE), the mean absolute error was 0.41 eV (46% of the mean size) in rev-vdW-DF2, 0.50 (55%) in r²SCAN+rVV10, 0.35 (39%) in optB88-vdW and 0.16 (18%) in RPBE. On average rev-vdW-DF2 put the 7 from the gas 0.56 eV (77%) too low, the 5 splittings on the surface 0.29 eV (31%) too low and the 3 recombinations 0.28 eV (22%) too high. In rev-vdW-DF2, 29 differences between them of over 0.2 eV (0.87 on average) were 58% off, and 86% had the right sign. So rev-vdW-DF2 missed our pass mark (0.2 eV and 25%, with differences under 50% off and 85% right in sign). RPBE met it. Trends between faces are barely tested. No measured case had a halogen, a precursor or a large ligand, or was on Mo or a silicide.", "A random 162 steps were searched again on PET-MAD alone, about three times as hard and from another seed. In rev-vdW-DF2 its top was over 0.1 eV lower (about 14% of a typical barrier) in 24, and that much higher in 11. Only 10 of the lower ones were converged saddles that lead to the products, and those were at most 0.5 eV lower.", "As a test of the program alone, VASP made r²SCAN+rVV10 single points on the same structures for 1099 steps of smaller fragments without spin. Its barriers differed from our DFT code's by a mean 0.004 eV (0.6% of their mean size), and by at most 0.03."], "outcome": "The top is a saddle that was converged on DFT's forces, with a negative curvature along its mode. DFT relaxations from its two sides gave the structures before and after it. Those could stop at 0.05 eV/Å, so either may be a shelf and no true minimum.", "top_above_the_reactants_eV": {"rev-vdW-DF2": 0.44, "r²SCAN+rVV10": 0.47, "optB88-vdW": 0.43, "RPBE": 0.35, "range": "0.12 eV, 28% of their mean size (0.04 eV without RPBE)"}, "top_above_the_free_molecule_eV": {"rev-vdW-DF2": -0.99, "r²SCAN+rVV10": -0.86, "optB88-vdW": -1.1, "RPBE": -0.17, "range": "0.93 eV, 119% of their mean size (0.24 eV without RPBE)", "signs": "agree"}, "reaction_energy_eV": {"rev-vdW-DF2": 0.0, "r²SCAN+rVV10": 0.06, "optB88-vdW": -0.06, "RPBE": -0.21, "range": "0.27 eV, of values near zero (0.12 eV without RPBE)", "signs": "differ"}, "rates": {"about": "By transition-state theory, at kT/h over the highest in free energy of the top and the two sides, with no tunnelling, diffusion or count of equivalent paths. Where two fragments meet, a constant is per site, and is to be multiplied by both coverages. The adsorbate's atoms vibrate harmonically on a rigid slab, with imaginary modes and those under 50 cm⁻¹ raised to that, which understates the entropy of what is loosely bound.", "°C": [200, 300, 400], "forward": {"rev-vdW-DF2_zero_point_change_to_the_top_eV": -0.14, "rev-vdW-DF2_prefactor_over_the_top_at_300_°C_per_s": "1.5e+13", "log10_rate_constant_per_s": {"rev-vdW-DF2": [9.9, 10.5, 11.0], "r²SCAN+rVV10": [9.5, 10.2, 10.7], "optB88-vdW": [9.9, 10.6, 11.0], "RPBE": [10.8, 11.3, 11.6], "range": [1.3, 1.1, 0.9], "range_without_RPBE": [0.4, 0.4, 0.3]}}, "backward": {"rev-vdW-DF2_zero_point_change_to_the_top_eV": -0.03, "rev-vdW-DF2_prefactor_over_the_top_at_300_°C_per_s": "1.2e+12", "log10_rate_constant_per_s": {"rev-vdW-DF2": [7.7, 8.5, 9.0], "r²SCAN+rVV10": [7.9, 8.7, 9.2], "optB88-vdW": [7.2, 8.0, 8.6], "RPBE": [6.4, 7.4, 8.1], "range": [1.5, 1.3, 1.1], "range_without_RPBE": [0.7, 0.7, 0.6]}}, "from_the_gas": {"about": "Of an ideal gas that is trapped at every collision, and then either leaves or takes this step, on 15 sites a nm².", "collisions_per_site_and_s_at_10_Pa": [11000.0, 9700.0, 9000.0], "log10_chance_per_collision": {"rev-vdW-DF2": [0.0, 0.0, 0.0], "r²SCAN+rVV10": [0.0, 0.0, 0.0], "optB88-vdW": [0.0, 0.0, 0.0], "RPBE": [-2.3, -2.7, -2.9], "range": [2.3, 2.7, 2.9], "range_without_RPBE": [0.0, 0.0, 0.0]}}}, "in_rev-vdW-DF2": {"apart": {"CH3CHNCH3*": "C to 1 Al; N to 2 Al", "CH3CNCH3*": "C to 1 Al; N to 1 Al", "H*": "H to 1 Al"}, "along_the_path": {"before": {"eV_against_the_top_on_the_structures_mesh": -0.43, "parting_C5–H6_Å": 1.12, "bonded": "C to 1 Al; N to 1 Al"}, "top": {"eV_against_the_top_on_the_structures_mesh": 0.0, "parting_C5–H6_Å": 1.59, "bonded": "C to 1 Al; H to 1 Al; N to 1 Al"}, "after": {"eV_against_the_top_on_the_structures_mesh": -0.46, "parting_C5–H6_Å": 3.12, "bonded": "C to 1 Al; H to 1 Al; N to 1 Al"}}, "at_the_top": {"bonds_to_the_slab_Å": {"C5–Al(s)": [2.06], "H6–Al(s)": [1.8], "N7–Al(s)": [1.94]}, "own_bonds_Å": {"C1–C5": 1.51, "C5–N7": 1.36, "N7–C8": 1.46}, "bader_charge_e": -1.59, "bader_charges_e": {"C1": 0.02, "C5": -0.05, "N7": -1.36, "C8": 0.32}, "work_function_eV": {"clean": 3.36, "with_it": 3.41}, "largest_move_of_a_slab_atom_Å": 0.22, "wavenumbers_cm-1": "727i 79 124 135 158 218 226 264 286 355 500 634 865 903 951 1028 1072 1077 1160 1200 1336 1352 1397 1416 1429 1432 1453 2874 2905 2943 2968 2985 3000", "structure_Å": "C1 0.00 0.00 3.31; H2 0.76 0.01 4.11; H3 -0.85 0.62 3.66; H4 -0.36 -1.03 3.19; C5 0.48 0.55 1.99; H6 1.53 -0.61 1.70; N7 1.10 1.75 1.96; C8 1.80 2.25 3.14; H9 2.30 3.20 2.90; H10 2.58 1.53 3.47; H11 1.13 2.42 3.99; Al(s) -0.38 0.17 0.15; Al(s) 2.03 -1.40 0.16; Al(s) 1.22 2.55 0.19"}}, "notes": ["No barrier was sought between the gas and its adsorbed state."], "run_times": ["a search for a fragment's poses with the learned potential PET-MAD (95 atoms): 378 s on 16 vCPUs (AMD EPYC).", "a search for a step's saddles with the learned potential PET-MAD (95 atoms): 1,611 s on 16 vCPUs (Intel Xeon).", "rev-vdW-DF2 search for a saddle and its ends in our DFT code, with the learned potential PET-MAD choosing the steps (95 atoms): 652 s on 16 vCPUs (AMD EPYC).", "rev-vdW-DF2 relaxation of a slab in our DFT code (84 atoms): 28 s on 16 vCPUs (AMD EPYC).", "rev-vdW-DF2 single point on a slab in our DFT code, with a search for lower electronic states, 3 runs (84 to 95 atoms): 19 to 209 s each on 16 vCPUs (AMD EPYC).", "r²SCAN+rVV10 single point on a slab in our DFT code, with a search for lower electronic states, 2 runs (84 to 95 atoms): 89 to 182 s each on 16 vCPUs (AMD EPYC).", "optB88-vdW single point on a slab in our DFT code, with a search for lower electronic states, 2 runs (84 to 95 atoms): 37 to 42 s each on 16 vCPUs (AMD EPYC).", "RPBE single point on a slab in our DFT code, with a search for lower electronic states, 2 runs (84 to 95 atoms): 21 to 37 s each on 16 vCPUs (AMD EPYC).", "searches for saddles and their ends with a learned potential, and not DFT (95 atoms): 28 s on one shared H100.", "rev-vdW-DF2 force constants of an adsorbate by finite differences in our DFT code, 2 runs (95 atoms): 457 to 619 s each on 16 vCPUs (AMD EPYC)."]}